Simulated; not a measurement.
{"formula": "LiCaSb", "space_group": "Pnma", "property": "phonon spectrum", "method": {"name": "harmonic phonons by finite displacements in r²SCAN", "program": "The DFT code for the forces and phonopy 4.13 for the interpolation, with our own scripts for the force constants and sums", "known_error": "In our tests of r²SCAN on insulators without moments, the highest optical frequency at Γ, without any longitudinal shift, was typically 1.3% from the measured one (91 crystals) and the entropy at 298 K 1.2% (62), with nine in ten within about 6 and 4%, but one soft polar mode was 30% too low."}, "notes": ["The force constants are from frozen waves at 9 distinct wavevectors, on a superlattice that is at least 17 Å across.", "The LO–TO splitting is from Born charges and ε∞ found by perturbation theory with r²SCAN.", "The sums over the modes are given whether or not the crystal survives to each temperature, and leave out anharmonicity and thermal expansion.", "An instability between the calculated wavevectors could be missed, as could a weak one to a uniform strain.", "The Debye temperature is that of a Debye spectrum with the same mean frequency, and can lie far from the usual one, which rests on the sound waves.", "The dispersion's lines are in the reciprocal axes of the conventional cell, and run from Γ up to the wave that doubles the primitive cell. A point with * is interpolated, which is least sure for the lowest branches, and can make a real mode imaginary. At ζ = 0 the longitudinal modes have their shift for that direction.", "Wavevectors q are in the reciprocal axes of the conventional cell.", "The values leave out spin–orbit coupling.", "The remaining notes are on the crystal's structure and ground state.", "With spin–orbit coupling a gap in r²SCAN is usually too narrow, so it needn't be nearer the real one than the gap without."], "caution": "The crystal's structure or ground state is in some doubt; see the notes after the results.", "values": {"has_imaginary_modes": false, "highest_frequency_cm-1": 372, "optical_frequencies_at_gamma_cm-1": [67, 90, 91, 91, 92, 93, 101, 105, 115, 137, 137, 137, 144, 146, 146, 150, 151, 157, 167, 183, 200, 252, 259, 266, 283, 342, 344, 348, 348, 351, 352, 356, 361], "frequencies_at_zone_boundary_cm-1": {"q = (0, 0, 1/2)": [48, 48, 58, 58, 75, 75, 95, 95, 99, 99, 110, 110, 138, 138, 140, 140, 142, 142, 154, 154, 183, 183, 190, 190, 256, 256, 266, 266, 346, 346, 349, 349, 352, 352, 360, 360], "q = (1/2, 0, 0)": [49, 49, 60, 60, 76, 76, 89, 89, 92, 92, 115, 115, 136, 136, 144, 144, 150, 150, 151, 151, 161, 161, 205, 205, 259, 259, 281, 281, 345, 345, 346, 346, 350, 350, 366, 366], "q = (1/2, 0, 1/2)": [69, 69, 73, 73, 74, 74, 82, 82, 95, 95, 105, 105, 137, 137, 143, 143, 152, 152, 153, 153, 173, 173, 184, 184, 262, 262, 268, 268, 346, 346, 349, 349, 353, 353, 361, 361], "q = (0, 1/2, 1/2)": [69, 69, 82, 82, 90, 90, 95, 95, 111, 111, 121, 121, 131, 131, 134, 134, 137, 137, 152, 152, 174, 174, 183, 183, 254, 254, 266, 266, 340, 340, 343, 343, 358, 358, 372, 372], "q = (1/2, 1/2, 0)": [74, 74, 74, 74, 92, 92, 92, 92, 116, 116, 116, 116, 136, 136, 136, 136, 154, 154, 154, 154, 162, 162, 162, 162, 265, 265, 265, 265, 343, 343, 343, 343, 362, 362, 362, 362], "q = (0, 1/2, 0)": [76, 76, 87, 87, 90, 90, 92, 92, 108, 108, 118, 118, 129, 129, 136, 136, 149, 149, 152, 152, 170, 170, 175, 175, 257, 257, 262, 262, 344, 344, 344, 344, 359, 359, 360, 360], "q = (1/2, 1/2, 1/2)": [77, 77, 77, 77, 88, 88, 88, 88, 116, 116, 116, 116, 133, 133, 133, 133, 155, 155, 155, 155, 164, 164, 164, 164, 267, 267, 267, 267, 342, 342, 342, 342, 367, 367, 367, 367]}, "dispersion_cm-1": {"(ζ, 0, 0)": {"ζ = 0": [0, 0, 0, 67, 90, 91, 91, 92, 93, 102, 105, 115, 137, 137, 137, 144, 146, 146, 150, 157, 167, 183, 194, 200, 259, 266, 267, 283, 342, 343, 348, 348, 351, 352, 356, 361], "ζ = 1/4*": [28, 32, 48, 64, 80, 82, 83, 92, 92, 108, 110, 112, 134, 141, 142, 143, 145, 146, 152, 155, 161, 174, 198, 205, 258, 262, 274, 284, 343, 344, 347, 349, 349, 350, 360, 365], "ζ = 1/2": [49, 49, 60, 60, 76, 76, 89, 89, 92, 92, 115, 115, 136, 136, 144, 144, 150, 150, 151, 151, 161, 161, 205, 205, 259, 259, 281, 281, 345, 345, 346, 346, 350, 350, 366, 366]}, "(0, ζ, 0)": {"ζ = 0": [0, 0, 0, 67, 90, 91, 91, 92, 93, 101, 105, 115, 137, 137, 137, 144, 146, 146, 150, 151, 167, 183, 200, 200, 252, 259, 266, 283, 342, 343, 348, 351, 352, 356, 359, 361], "ζ = 1/4*": [50, 55, 66, 83, 90, 91, 95, 95, 104, 105, 110, 110, 132, 137, 138, 139, 147, 147, 148, 157, 164, 172, 190, 191, 255, 259, 262, 268, 341, 344, 345, 348, 356, 357, 358, 360], "ζ = 1/2": [76, 76, 87, 87, 90, 90, 92, 92, 108, 108, 118, 118, 129, 129, 136, 136, 149, 149, 152, 152, 170, 170, 175, 175, 257, 257, 262, 262, 344, 344, 344, 344, 359, 359, 360, 360]}, "(0, 0, ζ)": {"ζ = 0": [0, 0, 0, 67, 90, 91, 92, 93, 93, 101, 105, 115, 137, 137, 137, 146, 146, 150, 151, 157, 167, 183, 190, 201, 252, 259, 266, 284, 342, 343, 348, 348, 351, 356, 361, 361], "ζ = 1/4*": [27, 31, 36, 74, 79, 83, 93, 93, 95, 104, 107, 113, 135, 137, 138, 144, 146, 148, 149, 156, 171, 185, 190, 197, 252, 261, 263, 276, 344, 346, 347, 349, 350, 355, 360, 361], "ζ = 1/2": [48, 48, 58, 58, 75, 75, 95, 95, 99, 99, 110, 110, 138, 138, 140, 140, 142, 142, 154, 154, 183, 183, 190, 190, 256, 256, 266, 266, 346, 346, 349, 349, 352, 352, 360, 360]}}, "density_of_states": {"bin_width_cm-1": 20, "percent_of_modes": [0, 1, 2, 8, 12, 10, 9, 13, 7, 3, 0, 0, 3, 8, 0, 0, 0, 17, 5]}, "mean_frequency_cm-1": 188, "mean_frequency_by_element_cm-1": {"Li": 313, "Ca": 152, "Sb": 99}, "debye_temperature_of_the_mean_frequency_K": 361, "widest_gap_cm-1": 56, "branch_groups": [{"branches": 12, "range_cm-1": [0, 121], "kinetic_energy_percent": {"Sb": 86, "Ca": 12}}, {"branches": 12, "range_cm-1": [127, 206], "kinetic_energy_percent": {"Ca": 84, "Sb": 12}}, {"branches": 4, "range_cm-1": [252, 284], "kinetic_energy_percent": {"Li": 92}}, {"branches": 8, "range_cm-1": [340, 372], "kinetic_energy_percent": {"Li": 96}}], "zero_point_energy_meV_per_atom": 35.0, "vibrational_free_energy_meV_per_atom": {"50 K": 35, "100 K": 31, "200 K": 13, "298 K": -16, "600 K": -146, "1000 K": -377}, "vibrational_entropy_J_per_K_mol_atoms": {"50 K": 3.4, "100 K": 11.0, "200 K": 23.5, "298 K": 32.3, "600 K": 49.0, "1000 K": 61.5}, "isochoric_heat_capacity_J_per_K_mol_atoms": {"50 K": 7.2, "100 K": 14.7, "200 K": 20.9, "298 K": 22.9, "600 K": 24.4, "1000 K": 24.7}, "isochoric_specific_heat_at_298_K_J_per_g_K": 0.408, "mean_on_site_force_constant_N_per_m": {"Li": 42, "Ca": 60, "Sb": 81}, "rms_displacement_along_one_axis_at_298_K_Å": {"Li": 0.132, "Ca": 0.108, "Sb": 0.095}, "rms_displacement_along_one_axis_at_0_K_Å": {"Li": 0.092, "Ca": 0.055, "Sb": 0.04}, "rms_displacement_by_axis_at_298_K_Å": {"Li": {"a": 0.15, "b": 0.122, "c": 0.123}, "Ca": {"a": 0.102, "b": 0.106, "c": 0.116}, "Sb": {"a": 0.095, "b": 0.087, "c": 0.1}}}, "structure": {"cell": {"a": 7.657, "b": 4.626, "c": 8.321}, "sites": [["Li", "4c", 0.1507, 0.25, 0.0721], ["Ca", "4c", 0.0106, 0.25, 0.7023], ["Sb", "4c", 0.2685, 0.25, 0.4002]], "relaxed_in": "r²SCAN", "starting_structure": "a calculated one from the Materials Project"}, "ground_state": {"method": "r²SCAN", "program": "dft", "energy_above_hull_meV_per_atom": 0, "magnetic_order": "none"}, "notes_on_the_results": {"notes": ["The optical frequencies at Γ are without the shift of the longitudinal modes, which takes none above the highest.", "The zone's boundary is listed only where a wave doubles the cell. The softest mode there has 73% of its kinetic energy on Sb and 24% on Ca, and moves the atoms mostly along a.", "The remaining notes are on the crystal's structure and ground state.", "Without spin–orbit coupling, a narrow gap in r²SCAN of a compound of Sb, Te, Hg or Tl can be too wide as well as too narrow."]}, "run_times": {"this_property": ["r²SCAN single point (12 atoms, 96 k-points): 27 s on 4 vCPUs (Intel Xeon).", "r²SCAN single point, 68 runs: from 9 s (12 atoms, 96 k-points) to 1.8 min (48 atoms, 24 k-points) on 16 vCPUs, summing to 43 min.", "r²SCAN DFPT permittivity and Born charges with their ground state (12 atoms, 90 k-points, 360-point k-mesh for the density and further k-points of its own for the field's response): 5 s on one H100 GPU.", "phonopy, phonon spectrum and thermal properties from given force constants (12 atoms): 2 s on 4 vCPUs (AMD EPYC).", "phonopy, phonon density of states from given force constants (12 atoms): 2 s on 4 vCPUs (AMD EPYC).", "phonopy, phonon dispersion from given force constants (12 atoms): 2 s on 4 vCPUs (AMD EPYC).", "Together these used 11 vCPU-hours and 5 s of an H100."]}}